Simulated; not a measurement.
{"formula": "Sc2ZrCo2", "space_group": "P4/mbm", "property": "magnetic ordering temperature, exchange couplings and magnons", "method": {"name": "r²SCAN linear response, with a classical Monte Carlo", "program": "The DFT code and UppASD 6.0.2"}, "notes": ["The spins are turned slightly, with all the electrons free to relax, and the energy is mapped on E = −Σ J e·e over pairs of unit vectors, so a positive J favours parallel spins.", "The Curie–Weiss temperature is much rougher than an ordering temperature, and can have the wrong sign where couplings compete.", "A coupling's neighbours are the number of such pairs that an atom of its first site has, on average.", "The remaining notes are on the crystal's structure and ground state.", "r²SCAN puts the magnetic metals Cr, Fe and Co too low in energy beside many of their compounds, so one that has been made can seem unstable, most of all where that element is among its competing phases.", "r²SCAN can give a metal moments that are too large, or that the real one lacks, and can choose the wrong order."], "caution": "Some of these results are doubtful; see the notes after them.", "structure": {"cell": {"a": 6.487, "c": 4.268}, "sites": [["Sc", "4g", 0.1745, 0.6745, 0], ["Zr", "2b", 0, 0, 0.5], ["Co", "4h", 0.3815, 0.8815, 0.5]], "relaxed_in": "r²SCAN", "starting_structure": "a calculated one from the Alexandria database"}, "values": {"neel_temperature_K": 201, "mean_field_temperature_K": 409, "curie_weiss_temperature_K": 175, "model_keeps_the_order": true, "magnon_bandwidth_meV": 403, "fastest_magnon_speed_km_per_s": 110, "mean_spins_by_hirshfeld_partitioning_μB": {"Co": 0.89}, "chief_couplings": [{"pair": "Co–Co", "distance_Å": 2.17, "neighbours": 1, "spins": "parallel", "J_meV": 57.7}, {"pair": "Co–Co", "distance_Å": 3.67, "neighbours": 2, "spins": "parallel", "J_meV": 6.6}, {"pair": "Co–Co", "distance_Å": 3.67, "neighbours": 2, "spins": "opposed", "J_meV": 2.3}, {"pair": "Co–Co", "distance_Å": 4.27, "neighbours": 1, "spins": "parallel", "J_meV": -1.2}, {"pair": "Co–Co", "distance_Å": 4.27, "neighbours": 1, "spins": "parallel", "J_meV": -0.8}, {"pair": "Co–Co", "distance_Å": 4.79, "neighbours": 2, "spins": "parallel", "J_meV": 0.9}, {"pair": "Co–Co", "distance_Å": 5.18, "neighbours": 1, "spins": "opposed", "J_meV": -20.9}, {"pair": "Co–Co", "distance_Å": 5.18, "neighbours": 1, "spins": "opposed", "J_meV": -14.9}, {"pair": "Co–Co", "distance_Å": 5.78, "neighbours": 2, "spins": "parallel", "J_meV": 4.3}, {"pair": "Co–Co", "distance_Å": 5.78, "neighbours": 2, "spins": "opposed", "J_meV": 3.0}]}, "ground_state": {"method": "r²SCAN", "program": "dft", "energy_above_hull_meV_per_atom": 153, "magnetic_order": "antiferromagnetic", "kind_of_order_is_decided_in_this_method": null}, "notes_on_the_results": {"notes": ["In this calculation it is a metal. The moment on Sc (0.30 μB) counts as induced, and not as a spin. Induced moments are by Hirshfeld's partitioning. The spins of Co are given the atoms' own moments, by Hirshfeld's partitioning, since the DFT code's figure for the moment that turns with each is much smaller, or of the other sign. The magnons depend on that choice, and are rough.", "All of one atom's couplings add up to: Co +116 meV. In such a sum each counts as positive where it favours this order. The model fades them out between 12 and 24 Å, and each sum is of the faded ones, though the chief couplings are given whole. Pairs that the crystal's symmetry relates have different couplings in this order, which no Heisenberg model on a rigid lattice would give. One cause may be that the order strains the cell, so that the pairs' lengths differ from those listed by up to 0.06 Å. The couplings are therefore averaged, and then add up to: Co +106 meV. In the model, parallel spins lie 30 meV per spin above this order, with the structure held.", "In the model this order is stable against every small turn, so no spiral, canting or other order lies lower. That is for the averaged couplings. With those that were calculated, a small turn lowers this order's energy. But the DFT code, with all the couplings that its k-mesh gives and none faded out, warned that the order is unstable. So it is doubtful that the order holds, though the model keeps it.", "In one direction its order has next to no stiffness, since its layers or chains are hardly coupled or since couplings cancel, and a lone layer or chain of such spins never quite orders. So the Monte Carlo's figure is only an estimate: the temperature at which the order spreads across the finite sample that was simulated, or across one of its layers. Whether and where the real crystal orders would depend on its anisotropy and on quantum fluctuations, which are left out.", "The magnons are from linear spin-wave theory without anisotropy. The lowest branch's long waves travel at up to 56 km/s. Another branch, with little or no gap, reaches 110 km/s, by the same theory in our own scripts. The second is taken as the magnons' speed. The higher magnons would be broadened by the electrons' spin flips. The model holds these small moments at a fixed size, so its magnons may be far off.", "The response is on a k-mesh of 256 points, with a smearing of 0.1 eV.", "Moments this small change their size as they turn, which the model leaves out, so the temperatures may be wrong by a factor of two or more.", "A metal's distant couplings converge slowly. In our test on 142 metals of up to 16 atoms, by the force theorem, a k-mesh 1.5 times as fine, with the couplings faded out by 36 Å, changed the mean-field temperature by a median 1%. It changed those stiffnesses and magnon speeds that we would give as values by a median 3%, and one in ten by over 14%, and it reversed the order's stability against small turns in 9 of the metals.", "The remaining notes are on the crystal's structure and ground state.", "Whether the kind of order is decided isn't given, since it didn't pass our checks.", "In its magnetic order, a distortion strains the crystal by up to 1.1%, which is averaged out in the structure that is given."]}, "run_times": {"this_property": ["r²SCAN single point (20 atoms, 63 k-points, spin-polarised, light settings): 6 s on 16 vCPUs (AMD EPYC).", "r²SCAN single point with exchange couplings (20 atoms, 256 k-points, spin-polarised): 36 min on 16 vCPUs (Intel Xeon).", "UppASD, classical Heisenberg Monte Carlo temperature scan with the model's ground state and spin waves (8 spins and 5,148 couplings per cell, supercells of some thousands of spins): 3.7 min on 4 vCPUs (AMD EPYC).", "Together these used 9.8 vCPU-hours."]}}